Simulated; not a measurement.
{"formula": "Pd4Cu2Au5", "space_group": "C2/m", "property": "electric field gradients and quadrupole couplings", "method": {"name": "r²SCAN", "program": "our DFT code", "known_error": "These runs use's own PAW data, which differ from the ground state's."}, "notes": ["The gradients are for atoms at rest. Vzz is the tensor's principal value of largest size. A coupling is the size of eQVzz/h, for the isotope's tabulated quadrupole moment Q (Stone, IAEA, INDC(NDS)-0833, 2021). A site's number counts its element's sites in the structure's order.", "Spin–orbit coupling is left out, which can move the gradients at and beside Au. In our tests it moved some heavy elements' by next to nothing, and Bi's in Bi₂Se₃ by over half."], "caution": "Some of these results are doubtful; see the notes after them.", "structure": {"cell": {"a": 19.094, "b": 2.784, "c": 6.626, "beta": 96.55}, "sites": [["Pd", "4i", 0.2258, 0, 0.8243], ["Pd", "4i", 0.4599, 0, 0.6478], ["Cu", "4i", 0.0852, 0, 0.685], ["Au", "2a", 0, 0, 0], ["Au", "4i", 0.3196, 0, 0.5306], ["Au", "4i", 0.3688, 0, 0.9618]], "relaxed_in": "r²SCAN", "starting_structure": "a calculated one from the Alexandria database"}, "values": {"sites": {"Pd1": {"Vzz_1e21_V_per_m2": 0.26, "asymmetry": 0.22, "isotope": "105Pd", "quadrupole_coupling_size_MHz": 4.09, "highest_NQR_line_MHz": 1.22}, "Pd2": {"Vzz_1e21_V_per_m2": null}, "Cu": {"Vzz_1e21_V_per_m2": -0.97, "asymmetry": 0.63, "isotope": "63Cu", "quadrupole_coupling_size_MHz": 5.18, "highest_NQR_line_MHz": 2.76}, "Au1": {"Vzz_1e21_V_per_m2": 6.64, "asymmetry": 0.09, "Vzz_axis": "at 73° to its shortest bond (to Pd)", "isotope": "197Au", "quadrupole_coupling_size_MHz": 87.8, "highest_NQR_line_MHz": 44.0}, "Au2": {"Vzz_1e21_V_per_m2": -1.86, "asymmetry": 0.84, "Vzz_axis": "along b (towards a neighbouring Au)", "isotope": "197Au", "quadrupole_coupling_size_MHz": 24.6, "highest_NQR_line_MHz": 13.7}, "Au3": {"Vzz_1e21_V_per_m2": 8.09, "asymmetry": 0.46, "Vzz_axis": "towards a neighbouring Au", "isotope": "197Au", "quadrupole_coupling_size_MHz": 107, "highest_NQR_line_MHz": 55.3}}}, "ground_state": {"method": "r²SCAN", "program": "our DFT code", "energy_above_hull_meV_per_atom": 98, "magnetic_order": "none"}, "notes_on_the_results": {"notes": ["In 10²¹ V/m², Vzz comes out as +0.68 (asymmetry 0.64) at Pd2. That isn't given as a value, since it changes much with the k-points.", "At Au2, a coarser mesh of k-points changes the gradient by 7%.", "By Löwdin's projections in our DFT code, Au1's d orbitals hold 9.73 electrons, and dxy + dx²−y² − (dxz + dyz)/2 − dz² is −0.02, with z along the axis of Vzz; Au2's d orbitals hold 9.76 electrons, and dxy + dx²−y² − (dxz + dyz)/2 − dz² is +0.01, with z along the axis of Vzz; Au3's d orbitals hold 9.75 electrons, and dxy + dx²−y² − (dxz + dyz)/2 − dz² is −0.02, with z along the axis of Vzz. These counts move charge from anions to cations, so they compare only between sites with like neighbours, and to about 0.03 electron. A positive imbalance makes Vzz more positive, but uneven p orbitals, which aren't counted, often outweigh it.", "The gradient at Pd1 is what is left of large parts that cancel. In our repeats of gradients over 0.3 × 10²¹ V/m² that passed our other checks, our DFT code's and VASP's sizes differed by over a quarter at 3 of 36 sites of Pd.", "The gradient at Au1, Au2 and Au3 is less sure than the known error says. Those of linear gold(I) were 11 to 38% too small, and those of square-planar gold(III) up to 1.9 mm/s off, most of all where the measured one is near zero.", "At Pd1 and Cu, a coarser mesh of k-points may change the gradient by up to a quarter, or by 0.04 × 10²¹ V/m² where it is small.", "Where the asymmetry is near 1, Vzz's sign and axis say little."]}, "run_times": {"this_property": ["Our DFT code, r²SCAN single point with electric field gradients (11 atoms, 1,260 k-points): 68 s on 16 vCPUs (Intel Xeon).", "Our DFT code, r²SCAN single point with electric field gradients on a coarser k-mesh as a check (11 atoms, 576 k-points): 2.0 min on 4 vCPUs (Intel Xeon).", "Our DFT code, r²SCAN single point (11 atoms, 576 k-points): 43 s on 16 vCPUs (Intel Xeon).", "Together these used 38 vCPU-minutes."]}}